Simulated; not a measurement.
{"what": "The passage of one Cd atom through monolayer 1T-PtSe₂ with two Se vacancies, one in each face and as close as they can be.", "series": ["Metals through monolayer 1T-PtSe₂ with two Se vacancies, one in each face and as close as they can be (the metal changes)", "Cd through openings in monolayer 1T-PtSe₂ (the opening changes)", "Cd through sheets with two chalcogen vacancies, one in each face and as close as they can be (the sheet changes)"], "method": "Plane-wave PAW DFT in our DFT code, with a smooth cutoff about 570 eV, Gaussian smearing of 0.01 eV, a dipole correction and a search for lower electronic states at each minimum and top. Structures, and every value that names no other method, are from r²SCAN+rVV10 on Γ alone, at its own lattice constant. The values of HSE06+rVV10, rev-vdW-DF2, RPBE are single points at those structures, and not their own minima or saddles. HSE06's rVV10 has our DFT code's own fitted damping. RPBE has no dispersion. Each value under energies includes the change that r²SCAN+rVV10 gave on a Γ-centred 3×3 k-mesh. The periodic cell is neutral, with one guest, and the sheet free-standing, with no substrate, metal film or field. Energies are static, with no zero-point or thermal terms, and with collinear spin and no spin–orbit coupling.", "search": "The learned potential PET-MAD-S 1.6 proposed the structures: it dropped the atom on up to ten spots of each face (or of one, where they're alike) and put it at 16 random places in the sheet, all within 3.4 Å of the defect's middle, and relaxed 15 ways through, of which 3 had their minima relaxed in DFT. The minima and tops given here were then relaxed in r²SCAN+rVV10, with every atom free and the cell fixed, the tops by a climbing elastic band. The atom was also dropped into the widest channel in r²SCAN+rVV10 itself. The path is the lowest over all those hops, which may be joined through copies by symmetry. Hops that looked far lower than the highest weren't climbed. No path was tried on which the atom stays behind in place of one of the sheet's, so a lower route may exist.", "lab_check": "The barriers are unchecked, as we found no measured one for a metal's passage through a known opening. Against related measurements, mostly on supported sheets or bulk crystals, r²SCAN+rVV10 missed two of our marks. Taking a top under the free atom's energy plus 0.3 eV as passable, it gave 4 of 5 reported outcomes (3 of them inferred with DFT's help), but not the only one that was blocked, Au at bilayer silica. For K on graphene it gave a binding 46% (0.46 eV) stronger, and a height just over 7% lower, than those on graphite, against marks of 25% and 7%. It met our marks on 6 bond lengths in graphene's holes (1.2% off on average; 4 are EXAFS fits of N-doped carbon powders) and on adatoms' sites and magnetism (5 of 6 right, but not Co's site).", "known_errors": "The search can miss a lower path or minimum. A second one, with other random starts and twice the effort, moved 5 of 58 random cases' barriers by over 0.1 eV: one down by 0.4 eV (53%), and four up by 8 to 14%. Another learned potential led DFT to a barrier over 0.1 eV lower in 2 of 27 (by 4 to 5%), and to such a deeper minimum in 1 of 28 (by 7% of its binding). Cells about twice as large moved 10 barriers by 0.05 eV on average (1.5% of their mean, but 45% of the smallest), and their binding energies by up to 7%, though the cases that depend most on the k-mesh weren't among them. In 4 cases VASP, on the same structures, differed by up to 0.02 eV in the barrier (at most 8%) and up to 0.13 eV in the binding energy (29% of that one).", "definitions": "A minimum counts if the guest has pulled none of the sheet's atoms from its place and lies within 4.2 Å of the defect's axis, or else only where no other was found. A landing is the lowest such one that an atom dropped from that side relaxed into, which can lie within the sheet, or at which the proposed paths stopped at over 1.8 Å from the middle on that side, if the way from there has the same top. A barrier is the path's top over that landing, so it leaves out the energy to get away again afterwards. The binding energy is the free atom's and the empty sheet's, less that of the deepest minimum that counts, which needn't lie on the path. A height is over the sheet's middle plane, as that lies about the atom. The solid metal is hcp Cd.", "empty_sheet": {"cell": "Pt16Se30", "unstrained_lattice_constant_A": 3.684, "faces_are_alike": true, "widest_straight_channel_radius_to_the_nuclei_A": 2.01, "cell_moment_muB": {"r²SCAN+rVV10": 0.0, "HSE06+rVV10": 0.0, "rev-vdW-DF2": 0.0, "RPBE": 0.0}, "highest_filled_and_lowest_empty_level_from_the_upper_vacuum_eV": {"r²SCAN+rVV10": [-5.62, -4.86], "HSE06+rVV10": [-5.77, -4.76]}, "about": "This is the lowest form that was found from starts near the plain cut. One whose atoms have hopped to other sites could be lower.", "largest_move_as_the_opening_relaxed_A": 0.13}, "free_atom_moment_muB": {"r²SCAN+rVV10": 0.0, "HSE06+rVV10": 0.0, "rev-vdW-DF2": 0.0, "RPBE": 0.0}, "outcome": "In r²SCAN+rVV10 the opening holds the atom 1.5 eV more tightly than the perfect sheet does, so getting away costs more than passing.", "energies": {"barrier_from_above_eV": {"r²SCAN+rVV10": 0.97, "HSE06+rVV10": 0.99, "rev-vdW-DF2": 0.98, "RPBE": 1.04}, "binding_energy_eV": {"r²SCAN+rVV10": 1.81, "HSE06+rVV10": 1.87, "rev-vdW-DF2": 1.15, "RPBE": 0.41}, "top_over_the_free_atom_eV": {"r²SCAN+rVV10": -0.84, "HSE06+rVV10": -0.88, "rev-vdW-DF2": -0.18, "RPBE": 0.63}, "deepest_minimum_over_the_solid_metal_eV": {"r²SCAN+rVV10": -0.49}, "top_over_the_solid_metal_eV": {"r²SCAN+rVV10": 0.49}, "deepest_minimum_over_an_adatom_on_the_perfect_sheet_eV": {"r²SCAN+rVV10": -1.52, "HSE06+rVV10": -1.62, "rev-vdW-DF2": -1.07, "RPBE": -0.81}, "top_over_an_adatom_on_the_perfect_sheet_eV": {"r²SCAN+rVV10": -0.55, "HSE06+rVV10": -0.63, "rev-vdW-DF2": -0.1, "RPBE": 0.23}}, "rates": {"about": "log₁₀ of the passages a second of an atom at the upper landing, by Arrhenius's law with an assumed, and not calculated, attempt frequency of 10¹³ per second. It leaves out getting away on the far side, and the atom's leaving by easier ways.", "at_100_C": {"r²SCAN+rVV10": -0.1, "HSE06+rVV10": -0.4, "rev-vdW-DF2": -0.2, "RPBE": -1.0, "spread_in_decades": 0.9}, "at_400_C": {"r²SCAN+rVV10": 5.7, "HSE06+rVV10": 5.6, "rev-vdW-DF2": 5.7, "RPBE": 5.2, "spread_in_decades": 0.5}}, "landing_from_above": {"height_A": 1.45, "nearest_neighbours_A": {"Pt": [2.6, 2.6, 2.73]}, "guest_hirshfeld_moment_muB": 0.0, "guest_bader_charge_e": 0.59, "largest_move_of_a_sheet_atom_A": 0.31, "cell_moment_muB": {"r²SCAN+rVV10": 0.0, "HSE06+rVV10": 0.0, "rev-vdW-DF2": 0.0, "RPBE": 0.0}, "highest_filled_and_lowest_empty_level_from_the_upper_vacuum_eV": {"r²SCAN+rVV10": [-5.03, -4.7], "HSE06+rVV10": [-5.26, -4.62]}}, "top_of_the_path": {"height_A": 0.0, "nearest_neighbours_A": {"Pt": [2.49, 2.5]}, "guest_hirshfeld_moment_muB": 0.0, "guest_bader_charge_e": 0.67, "largest_move_of_a_sheet_atom_A": 0.87, "cell_moment_muB": {"r²SCAN+rVV10": 0.0, "HSE06+rVV10": 0.0, "rev-vdW-DF2": 0.0, "RPBE": 0.0}, "highest_filled_and_lowest_empty_level_from_the_upper_vacuum_eV": {"r²SCAN+rVV10": [-5.23, -4.93], "HSE06+rVV10": [-5.55, -4.82]}, "energy_of_bending_the_sheet_alone_eV": 2.06}, "path": {"about": "From above to below, in r²SCAN+rVV10, without the finer mesh. Energies count from the landing from above, and the images' include the smearing's entropy.", "steps": [{"minimum_eV": 0.0, "height_A": 1.45, "nearest_neighbours_A": {"Pt": [2.6, 2.6, 2.73]}}, {"hop": "climbed", "images_height_A": [1.45, 1.09, 0.53, 0.0, -0.53, -1.08, -1.45], "images_eV": [0.0, 0.16, 0.6, 0.86, 0.6, 0.16, 0.0], "images_cell_moment_muB": [0, 0, 0, 0, 0, 0, 0]}, {"minimum_eV": 0.0, "height_A": -1.45, "nearest_neighbours_A": {"Pt": [2.6, 2.6, 2.73]}}], "crosses_this_far_from_the_axis_A": 0.1, "higher_paths_tops_eV": [0.96, 0.96]}, "structures": {"about": "Cartesian positions in Å, from r²SCAN+rVV10, of the guest and of 24 of the sheet's atoms about its way.", "cell": [[14.737, 0.0, 0.0], [-7.368, 12.763, 0.0], [0.0, 0.0, 17.0]], "empty": ["Pt -0.85 1.48 0.00", "Pt -2.74 4.75 0.00", "Se -0.89 3.64 1.27", "Se -2.71 2.59 -1.27", "Pt 2.74 -4.75 0.00", "Pt 0.85 -1.48 0.00", "Se 2.71 -2.59 1.27", "Se 0.89 -3.64 -1.27", "Pt 2.72 1.57 -0.09", "Se 4.52 0.53 1.29", "Se 2.66 -0.51 -1.37", "Pt 0.90 4.73 -0.05", "Se 2.72 3.66 1.29", "Se 0.89 2.56 -1.37", "Pt 4.55 -1.58 -0.05", "Se 4.64 2.68 -1.32", "Se -4.64 -2.68 1.32", "Pt -4.55 1.58 0.05", "Se -2.66 0.51 1.37", "Se -4.52 -0.53 -1.29", "Pt -0.90 -4.73 0.05", "Pt -2.72 -1.57 0.09", "Se -0.89 -2.56 1.37", "Se -2.72 -3.66 -1.29"], "landing_from_above": ["Cd 0.75 0.44 1.49", "Pt -1.00 1.74 0.08", "Pt -2.76 4.77 -0.04", "Se -0.92 3.85 1.38", "Se -2.86 2.66 -1.42", "Pt 2.75 -4.78 -0.04", "Pt 1.00 -1.74 0.08", "Se 2.88 -2.72 1.38", "Se 0.87 -3.81 -1.42", "Pt 2.74 1.58 0.00", "Se 4.57 0.51 1.34", "Se 2.71 -0.57 -1.28", "Pt 0.92 4.80 0.00", "Se 2.73 3.71 1.34", "Se 0.86 2.63 -1.28", "Pt 4.61 -1.60 0.00", "Se 4.59 2.65 -1.31", "Se -4.62 -2.67 1.33", "Pt -4.61 1.59 0.00", "Se -2.74 0.56 1.34", "Se -4.53 -0.53 -1.31", "Pt -0.92 -4.79 0.00", "Pt -2.71 -1.56 0.07", "Se -0.89 -2.66 1.34", "Se -2.72 -3.65 -1.31"], "top_of_the_path": ["Cd -0.04 0.07 0.00", "Pt -1.29 2.23 0.00", "Pt -2.76 4.78 0.00", "Se -0.86 4.01 1.58", "Se -3.05 2.75 -1.58", "Pt 2.78 -4.82 0.00", "Pt 1.21 -2.09 0.00", "Se 3.02 -2.78 1.51", "Se 0.90 -4.00 -1.51", "Pt 2.68 1.54 -0.06", "Se 4.51 0.52 1.31", "Se 2.76 -0.65 -1.31", "Pt 0.94 4.85 0.07", "Se 2.73 3.64 1.34", "Se 0.82 2.74 -1.29", "Pt 4.65 -1.62 0.03", "Se 4.58 2.65 -1.34", "Se -4.59 -2.64 1.34", "Pt -4.67 1.61 -0.07", "Se -2.78 0.66 1.29", "Se -4.52 -0.54 -1.34", "Pt -0.92 -4.84 -0.03", "Pt -2.68 -1.55 0.06", "Se -0.82 -2.72 1.31", "Se -2.71 -3.65 -1.31"]}, "run_times": ["relaxation with r²SCAN+rVV10 in our DFT code (3 atoms): 9 s on 8 vCPUs (AMD EPYC).", "starting structures, relaxed by the learned potential PET-MAD-S 1.6 (46 atoms): 24 s on 4 vCPUs (AMD EPYC).", "r²SCAN+rVV10 relaxations in our DFT code, with searches for lower electronic states, 20 runs (46 to 47 atoms): 107 to 707 s each on 16 vCPUs (AMD EPYC, AMD EPYC 9755, Intel Xeon).", "a search for resting places and paths, by the learned potential PET-MAD-S 1.6 (47 atoms): 378 s on 8 vCPUs (AMD EPYC).", "r²SCAN+rVV10 climbing elastic band in our DFT code, with a search for lower electronic states at its top, 4 runs (47 atoms): 528 to 1,158 s each on 16 vCPUs (AMD EPYC, Intel Xeon).", "single points in our DFT code, with searches for lower electronic states, by r²SCAN+rVV10, rev-vdW-DF2, RPBE, 4 runs (1 to 47 atoms): 96 to 2,463 s each on 16 vCPUs (AMD EPYC, Intel Xeon).", "HSE06+rVV10 single point in our DFT code, started from r²SCAN+rVV10's, with searches for lower electronic states, 3 runs (1 to 47 atoms): 15 to 113 s each on one H100.", "single points in our DFT code, with searches for lower electronic states, by r²SCAN+rVV10 (46 atoms): 618 s on 16 vCPUs (Intel Xeon).", "HSE06+rVV10 single point in our DFT code, started from r²SCAN+rVV10's, with searches for lower electronic states (46 atoms): 36 s on one H200.", "r²SCAN+rVV10 relaxation of the solid metal in our DFT code (2 atoms): 46 s on 8 vCPUs (Intel Xeon)."]}